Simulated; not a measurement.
{"formula": "Ca6GeSi2", "space_group": "Immm", "property": "magnetic ground state among collinear orders", "method": {"name": "r²SCAN", "program": "dft", "known_error": "On metals with no moment on V to Ni or in an f shell in our tests, it told rightly whether a magnet has a net moment or is an antiferromagnet in 4 of 7, gave moments to 7 of 18 that have no magnetic order, and made weak magnets' moments several times too large. Its competing phases and elements may have used any of our builds. Put on one zero, their energies agreed within 0.13 meV per atom in nine of ten, but about one magnetic run in fifty ended in another state."}, "notes": ["The moments are spins alone, and a site's is that within a sphere whose radius is about 0.4 of its atom's shortest bond.", "A label such as Ca1 counts that element's sites, in the structure's order."], "caution": "Some of these results are doubtful; see the notes after them.", "values": {"magnetic_order": "ferromagnetic", "kind_of_order_is_decided_in_this_method": false, "net_moment_μB_per_formula_unit": 1.85, "magnetisation_T": 0.084, "site_moments_μB": {"Ca1": 0.08, "Ca2": 0.07, "Ca3": 0.07, "Ge1": 0.04, "Ge2": 0.04, "Si1": 0.05, "Si2": 0.03}, "spin_polarisation_at_fermi_level_percent": -58, "list_of_orders": [{"order": "parallel spins", "energy_meV_per_magnetic_atom": 0}, {"order": "no moments", "energy_meV_per_magnetic_atom": 29}]}, "structure": {"cell": {"a": 9.668, "b": 9.931, "c": 10.626}, "sites": [["Ca", "8l", 0, 0.196, 0.2461], ["Ca", "8m", 0.3097, 0, 0.3332], ["Ca", "8n", 0.2721, 0.1772, 0], ["Ge", "2a", 0, 0, 0], ["Ge", "2c", 0.5, 0.5, 0], ["Si", "4g", 0, 0.3399, 0], ["Si", "4j", 0.5, 0, 0.1138]], "relaxed_in": "r²SCAN", "starting_structure": "a calculated one from the Alexandria database"}, "ground_state": {"method": "r²SCAN", "program": "dft", "energy_above_hull_meV_per_atom": 117}, "notes_on_the_results": {"notes": ["By their coarse meshes of k-points, the list's energies can be several meV off.", "The polarisation is averaged over about 0.1 eV, and is negative since it favours the minority spin.", "The magnetic order is undecided, since a rougher run with opposed spins, which are slight within the atomic spheres, ended near or below parallel spins and wasn't followed up. The values are for the lowest of the other states. DFT often gives a metal weak moments that the real one lacks, so this one's may not be real.", "No state is clearly lower than this one, of those found from eight collinear starts. The list's distances and energies, per magnetic atom, are from rougher runs with fewer k-points, on the structure relaxed from parallel spins. With the two compared states relaxed and with the full k-points, the best other state lies 24 meV per magnetic atom higher. Most of the moment lies outside the spheres of the atoms that count as magnetic, so these energies aren't couplings between those atoms' spins. One rougher run, whose opposed spins are slight within the atomic spheres, ended 0.7 meV per magnetic atom above parallel spins, and isn't counted among the other states. So parallel spins may lead by less or not at all. The atoms that count as magnetic here are all of the Ca, all of the Ge and half of the Si."]}}